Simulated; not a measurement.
{"formula": "BaMg4Ag2Au", "space_group": "R-3m", "property": "magnetic ground state among collinear orders", "method": {"name": "r²SCAN", "program": "dft", "known_error": "On metals with no moment on V to Ni or in an f shell in our tests, it told rightly whether a magnet has a net moment or is an antiferromagnet in 4 of 7, gave moments to 7 of 18 that have no magnetic order, and made weak magnets' moments several times too large. Its competing phases and elements may have used any of our builds. Put on one zero, their energies agreed within 0.13 meV per atom in nine of ten, but about one magnetic run in fifty ended in another state."}, "notes": ["The moments are spins alone, and a site's is that within a sphere whose radius is about 0.4 of its atom's shortest bond.", "The polarisation is averaged over about 0.1 eV.", "The values leave out spin–orbit coupling."], "caution": "Some of these results are doubtful; see the notes after them.", "structure": {"cell": {"a": 4.681, "c": 31.014}, "sites": [["Ba", "3a", 0, 0, 0], ["Mg", "6c", 0, 0, 0.1389], ["Mg", "6c", 0, 0, 0.4147], ["Ag", "6c", 0, 0, 0.2395], ["Au", "3b", 0, 0, 0.5]], "relaxed_in": "r²SCAN", "starting_structure": "a calculated one from the Alexandria database"}, "values": {"magnetic_order": "ferromagnetic", "kind_of_order_is_decided_in_this_method": false, "net_moment_μB_per_formula_unit": 0.42, "magnetisation_T": 0.025, "site_moments_μB": {"Ba": 0.08}, "spin_polarisation_at_fermi_level_percent": 11, "list_of_orders": [{"order": "parallel spins", "energy_meV_per_magnetic_atom": 0}, {"order": "no moments", "energy_meV_per_magnetic_atom": 1.3}]}, "ground_state": {"method": "r²SCAN", "program": "dft", "energy_above_hull_meV_per_atom": 99}, "notes_on_the_results": {"notes": ["By their coarse meshes of k-points, the list's energies can be several meV off.", "The magnetic order is undecided, since no order with opposed spins was tried. The values are for parallel spins. DFT often gives a metal weak moments that the real one lacks, so this one's may not be real.", "This is the lowest state found from two collinear starts. The list's distances and energies, per Ba, are from rougher runs with fewer k-points, on the structure relaxed from parallel spins. With the two compared states relaxed and with the full k-points, the best other state lies 4.4 meV per Ba higher. Most of the moment lies outside the spheres of the atoms that count as magnetic, so these energies aren't couplings between those atoms' spins.", "Its states at the Fermi level have no value with spin–orbit coupling, since the ground state and the further runs with it and without it don't all have the same net moment, which may or may not be the coupling's doing."]}}